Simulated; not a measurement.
{"material": "Cd(0001) on NiGe(210) (MnP structure)", "family": "metal films on silicides and a germanide", "design": {"metal": "Cd(0001)", "substrate": "NiGe(210)"}, "interface": "Cd(0001) on NiGe(210) (MnP structure)", "metal_structure": "hcp", "model": "A clean film on a clean face, at 0 K. It is strained to a common cell with at least six of its atoms to a layer, and never to a smaller one or a multiple of that, even where the two lattices match, so it usually meets the face at many different sites. The work of adhesion is the work to part them, or twice the metal's surface energy if that is less. The contact angle follows from it by the Young–Dupré equation.", "method": "r²SCAN+rVV10 with PAW at 450 eV, in the DFT code. The learned potential PET-MAD searched for the face's reconstruction and the film's placing, and DFT relaxed the lowest that it found, with the ceramic's lower half held and the film's outer layers rigid. There is no dipole correction. Each material's crystal and surface energy, and an insulator's band edges, were calculated once beforehand, and aren't among this design's timed runs.", "check_against_measurements": {"summary": "No measurement of wetting was found for these crystals, so the values are unchecked. On insulating oxides and halides, the same method's changes were 0.73 J/m² off, against 0.84 for predicting none.", "properties": {}}, "known_limit": "The work to part is the strained film's, while the metal's surface energy is the unstrained one. The contact angle, the cap on the work of adhesion and any interface energy therefore mix the two, and may be biased where the strain changes the film's area by over 5%, as it does in this cell. The size of that bias wasn't calculated.", "warnings": ["To fit the cell, the film is strained by over 7% in one direction, far more than a thick film would hold. The work to part is that strained film's, while the metal's surface energy, which sets the contact angle and caps the work of adhesion, is the unstrained one."], "caution": "Some of these results are doubtful; see the notes after them.", "work_of_adhesion_J_per_m2": 0.92, "work_to_part_J_per_m2": 1.6, "work_to_part_before_sides_relax_J_per_m2": 2.2, "work_to_part_by_PET_MAD_J_per_m2": 1.25, "given_back_as_sides_relax_J_per_m2": {"film": 0.46, "ceramic": 0.13}, "contact_angle_degrees": 0, "metal_surface_energy_J_per_m2": 0.46, "ceramic_surface_energy_mean_of_both_faces_J_per_m2": 1.72, "first_layer_above_highest_ceramic_atom_angstrom": 1.87, "first_layer_to_nearest_ceramic_atom": {"Cd–Ge": {"least_angstrom": 2.76, "mean_angstrom": 3.0, "film_atoms": 14, "film_atoms_near_the_least": 10, "near_means_within_angstrom": 0.35}, "Cd–Ni": {"least_angstrom": 2.64, "mean_angstrom": 3.07, "film_atoms": 14, "film_atoms_near_the_least": 11, "near_means_within_angstrom": 0.35}}, "in_the_top_angstrom_of_a_cell_of_the_bare_face": "2 Ge and 2 Ni", "area_angstrom2": 100.3, "film_principal_strains": [0.0101, -0.0708], "angle_as_laid_between_film_shortest_in_plane_bond_and_face_shortest_repeat_degrees": 0.0, "k_mesh": [5, 2, 1], "crystals": ["NiGe is indexed in Pnma, with a = 5.301 Å, b = 3.433 Å, c = 5.782 Å, as DFT relaxed it. It started from the Crystallography Open Database's entry 9008935, which PET-MAD relaxed first."], "structure_relaxed_by_PET_MAD": {"cell_angstrom": [[0.0, 5.782, 0.0], [-17.349, 0.0, 0.0], [0.0, 0.0, 29.803]], "elements": ["Ge", "Ge", "Ge", "Ge", "Ni", "Ni", "Ni", "Ni", "Ni", "Ni", "Ni", "Ni", "Ge", "Ge", "Ge", "Ge", "Ge", "Ge", "Ge", "Ge", "Ni", "Ni", "Ni", "Ni", "Ni", "Ni", "Ni", "Ni", "Ge", "Ge", "Ge", "Ge", "Ge", "Ge", "Ge", "Ge", "Ni", "Ni", "Ni", "Ni", "Ni", "Ni", "Ni", "Ni", "Ge", "Ge", "Ge", "Ge", "Ge", "Ge", "Ge", "Ge", "Ni", "Ni", "Ni", "Ni", "Ni", "Ni", "Ni", "Ni", "Ge", "Ge", "Ge", "Ge", "Cd", "Cd", "Cd", "Cd", "Cd", "Cd", "Cd", "Cd", "Cd", "Cd", "Cd", "Cd", "Cd", "Cd", "Cd", "Cd", "Cd", "Cd", "Cd", "Cd", "Cd", "Cd", "Cd", "Cd", "Cd", "Cd", "Cd", "Cd", "Cd", "Cd", "Cd", "Cd", "Cd", "Cd", "Cd", "Cd", "Cd", "Cd", "Cd", "Cd", "Cd", "Cd", "Cd", "Cd", "Cd", "Cd", "Cd", "Cd", "Cd", "Cd", "Cd", "Cd", "Cd", "Cd", "Cd", "Cd"], "positions_angstrom": [[-2.735, 2.131, 5.501], [-11.41, 2.131, 5.501], [-7.071, 0.762, 5.5], [-15.746, 0.762, 5.5], [-4.778, 1.052, 5.89], [-13.452, 1.052, 5.89], [-0.441, 1.838, 5.889], [-9.115, 1.838, 5.889], [-6.066, 4.835, 6.836], [-14.74, 4.835, 6.836], [-1.729, 3.838, 6.836], [-10.403, 3.838, 6.836], [-8.047, 3.65, 6.747], [-16.721, 3.65, 6.747], [-3.71, 5.022, 6.747], [-12.384, 5.022, 6.747], [-5.585, 2.498, 7.448], [-14.259, 2.498, 7.448], [-1.247, 0.392, 7.448], [-9.921, 0.392, 7.448], [-7.528, 1.122, 7.849], [-16.203, 1.122, 7.849], [-3.192, 1.768, 7.849], [-11.866, 1.768, 7.849], [-0.14, 4.674, 8.862], [-8.815, 4.674, 8.862], [-4.478, 3.999, 8.862], [-13.152, 3.999, 8.862], [-2.131, 3.388, 9.092], [-10.806, 3.388, 9.092], [-6.468, 5.285, 9.092], [-15.143, 5.285, 9.092], [-8.186, 2.46, 9.592], [-16.845, 2.468, 9.588], [-3.852, 0.442, 9.604], [-12.521, 0.427, 9.61], [-1.462, 1.107, 9.768], [-10.149, 1.105, 9.791], [-5.819, 1.787, 9.795], [-14.488, 1.776, 9.798], [-2.832, 4.655, 10.948], [-11.487, 4.623, 10.947], [-7.151, 4.03, 10.945], [-15.808, 4.03, 10.947], [-4.838, 3.353, 11.222], [-13.486, 3.283, 11.282], [-0.478, 5.343, 11.22], [-9.166, 5.328, 11.228], [-2.243, 2.315, 11.678], [-10.931, 2.281, 11.748], [-6.584, 0.58, 11.747], [-15.277, 0.6, 11.787], [-4.264, 1.1, 11.908], [-12.906, 0.996, 11.919], [-8.577, 1.837, 11.884], [-17.268, 1.847, 11.883], [-5.551, 4.708, 13.027], [-14.298, 4.654, 13.024], [-1.308, 4.005, 12.976], [-9.874, 3.928, 13.026], [-7.563, 3.412, 13.249], [-16.346, 3.476, 13.217], [-3.234, 5.359, 13.283], [-11.94, 5.079, 13.236], [-8.462, 2.275, 16.082], [-8.52, 6.019, 14.1], [-10.449, 4.563, 15.722], [-13.264, 3.573, 15.356], [-11.029, 7.594, 14.643], [-13.887, 6.796, 14.517], [-15.793, 4.879, 15.598], [-18.566, 3.403, 15.604], [-16.043, 7.737, 16.184], [-17.908, 6.414, 14.144], [-20.23, 6.447, 16.013], [-23.293, 3.875, 15.604], [-21.033, 8.553, 14.14], [-23.134, 6.738, 14.895], [-7.737, 4.524, 17.884], [-7.608, 7.304, 18.898], [-10.146, 6.286, 18.181], [-12.658, 5.022, 17.821], [-10.154, 3.381, 18.867], [-12.622, 7.869, 18.325], [-15.112, 6.568, 18.862], [-17.643, 5.498, 17.844], [-15.079, 3.725, 18.547], [-17.651, 8.35, 18.782], [-20.134, 6.985, 18.934], [-22.565, 5.846, 17.843], [-20.106, 4.079, 18.093], [-22.575, 8.734, 18.697], [-8.555, 3.188, 21.518], [-8.555, 6.079, 21.518], [-11.033, 4.84, 21.518], [-13.512, 3.601, 21.518], [-11.033, 7.731, 21.518], [-13.512, 6.492, 21.518], [-15.99, 5.253, 21.518], [-18.468, 4.014, 21.518], [-15.99, 8.144, 21.518], [-18.468, 6.905, 21.518], [-20.947, 5.666, 21.518], [-23.425, 4.427, 21.518], [-20.947, 8.557, 21.518], [-23.425, 7.318, 21.518], [-7.729, 4.565, 24.303], [-7.729, 7.456, 24.303], [-10.207, 6.217, 24.303], [-12.686, 4.978, 24.303], [-10.207, 3.326, 24.303], [-12.686, 7.869, 24.303], [-15.164, 6.63, 24.303], [-17.642, 5.391, 24.303], [-15.164, 3.739, 24.303], [-17.642, 8.282, 24.303], [-20.121, 7.043, 24.303], [-22.599, 5.804, 24.303], [-20.121, 4.152, 24.303], [-22.599, 8.695, 24.303]]}, "structure_relaxed_by_DFT": {"cell_angstrom": [[0.0, 5.782, 0.0], [-17.349, 0.0, 0.0], [0.0, 0.0, 29.803]], "elements": ["Ge", "Ge", "Ge", "Ge", "Ni", "Ni", "Ni", "Ni", "Ni", "Ni", "Ni", "Ni", "Ge", "Ge", "Ge", "Ge", "Ge", "Ge", "Ge", "Ge", "Ni", "Ni", "Ni", "Ni", "Ni", "Ni", "Ni", "Ni", "Ge", "Ge", "Ge", "Ge", "Ge", "Ge", "Ge", "Ge", "Ni", "Ni", "Ni", "Ni", "Ni", "Ni", "Ni", "Ni", "Ge", "Ge", "Ge", "Ge", "Ge", "Ge", "Ge", "Ge", "Ni", "Ni", "Ni", "Ni", "Ni", "Ni", "Ni", "Ni", "Ge", "Ge", "Ge", "Ge", "Cd", "Cd", "Cd", "Cd", "Cd", "Cd", "Cd", "Cd", "Cd", "Cd", "Cd", "Cd", "Cd", "Cd", "Cd", "Cd", "Cd", "Cd", "Cd", "Cd", "Cd", "Cd", "Cd", "Cd", "Cd", "Cd", "Cd", "Cd", "Cd", "Cd", "Cd", "Cd", "Cd", "Cd", "Cd", "Cd", "Cd", "Cd", "Cd", "Cd", "Cd", "Cd", "Cd", "Cd", "Cd", "Cd", "Cd", "Cd", "Cd", "Cd", "Cd", "Cd", "Cd", "Cd", "Cd", "Cd"], "positions_angstrom": [[-2.735, 2.131, 5.501], [-11.41, 2.131, 5.501], [-7.071, 0.762, 5.5], [-15.746, 0.762, 5.5], [-4.778, 1.052, 5.89], [-13.452, 1.052, 5.89], [-0.441, 1.838, 5.889], [-9.115, 1.838, 5.889], [-6.066, 4.835, 6.836], [-14.74, 4.835, 6.836], [-1.729, 3.838, 6.836], [-10.403, 3.838, 6.836], [-8.047, 3.65, 6.747], [-16.721, 3.65, 6.747], [-3.71, 5.022, 6.747], [-12.384, 5.022, 6.747], [-5.585, 2.498, 7.448], [-14.259, 2.498, 7.448], [-1.247, 0.392, 7.448], [-9.921, 0.392, 7.448], [-7.528, 1.122, 7.849], [-16.203, 1.122, 7.849], [-3.192, 1.768, 7.849], [-11.866, 1.768, 7.849], [-0.14, 4.674, 8.862], [-8.815, 4.674, 8.862], [-4.478, 3.999, 8.862], [-13.152, 3.999, 8.862], [-2.131, 3.388, 9.092], [-10.806, 3.388, 9.092], [-6.468, 5.285, 9.092], [-15.143, 5.285, 9.092], [-8.202, 2.461, 9.575], [-16.862, 2.468, 9.572], [-3.87, 0.449, 9.592], [-12.541, 0.43, 9.6], [-1.475, 1.103, 9.766], [-10.154, 1.092, 9.788], [-5.827, 1.8, 9.795], [-14.501, 1.793, 9.801], [-2.845, 4.667, 10.928], [-11.486, 4.634, 10.927], [-7.144, 4.017, 10.92], [-15.829, 4.024, 10.934], [-4.83, 3.358, 11.228], [-13.493, 3.29, 11.298], [-0.487, 5.344, 11.216], [-9.157, 5.327, 11.242], [-2.269, 2.316, 11.684], [-10.954, 2.287, 11.732], [-6.612, 0.589, 11.743], [-15.303, 0.586, 11.779], [-4.283, 1.097, 11.892], [-12.929, 0.991, 11.903], [-8.596, 1.851, 11.859], [-17.284, 1.851, 11.855], [-5.575, 4.72, 12.997], [-14.352, 4.64, 13.02], [-1.336, 4.02, 12.944], [-9.919, 3.937, 13.015], [-7.612, 3.454, 13.219], [-16.388, 3.471, 13.221], [-3.247, 5.376, 13.292], [-12.01, 5.038, 13.21], [-8.543, 2.313, 16.083], [-8.552, 6.048, 14.091], [-10.492, 4.584, 15.674], [-13.304, 3.552, 15.357], [-11.064, 7.592, 14.588], [-13.917, 6.78, 14.502], [-15.828, 4.854, 15.594], [-18.577, 3.389, 15.547], [-16.072, 7.714, 16.197], [-17.871, 6.394, 14.118], [-20.185, 6.499, 15.988], [-23.395, 3.857, 15.563], [-21.099, 8.582, 14.132], [-23.14, 6.707, 14.866], [-7.704, 4.493, 17.955], [-7.581, 7.299, 18.872], [-10.127, 6.284, 18.162], [-12.639, 5.015, 17.783], [-10.166, 3.384, 18.845], [-12.617, 7.86, 18.344], [-15.094, 6.567, 18.851], [-17.625, 5.499, 17.886], [-15.066, 3.727, 18.536], [-17.66, 8.361, 18.807], [-20.152, 6.99, 18.916], [-22.557, 5.881, 17.697], [-20.105, 4.092, 17.998], [-22.551, 8.779, 18.754], [-8.55, 3.174, 21.468], [-8.55, 6.065, 21.468], [-11.029, 4.826, 21.468], [-13.507, 3.587, 21.468], [-11.029, 7.717, 21.468], [-13.507, 6.478, 21.468], [-15.986, 5.239, 21.468], [-18.464, 4.0, 21.468], [-15.986, 8.13, 21.468], [-18.464, 6.891, 21.468], [-20.943, 5.652, 21.468], [-23.421, 4.413, 21.468], [-20.943, 8.543, 21.468], [-23.421, 7.304, 21.468], [-7.724, 4.551, 24.253], [-7.724, 7.442, 24.253], [-10.203, 6.203, 24.253], [-12.681, 4.964, 24.253], [-10.203, 3.312, 24.253], [-12.681, 7.855, 24.253], [-15.16, 6.616, 24.253], [-17.638, 5.377, 24.253], [-15.16, 3.725, 24.253], [-17.638, 8.268, 24.253], [-20.116, 7.029, 24.253], [-22.595, 5.79, 24.253], [-20.116, 4.138, 24.253], [-22.595, 8.681, 24.253]]}, "work_of_adhesion_is_capped": "The calculated work to part is larger than the metal's own work of cohesion, so the work of adhesion is the latter. The work to part is the interface's, and a margin of under about 0.1 J/m² doesn't settle which would break first.", "notes_on_the_results": {"warnings": ["The first layer's atoms have moved sideways against one another by 0.5 Å in rms, so that layer has turned or rearranged under the rest of the film, and the results are for that structure. In PET-MAD this placing takes 1.25 J/m² to part, against a median of 1.23 for all 16.", "The first layer has been pulled out of shape. For 2 of its 14 Cd, the nearest atom of the film's other layers is 4.20 to 4.25 Å away, against 3.22 Å as it was laid. Parting the film just behind that layer wasn't calculated.", "In every placing that PET-MAD tried, some atom left its layer, so this interface is not abrupt."]}, "run_times": ["search of a film's placings with PET-MAD (120 atoms): 97 s on 16 vCPUs (Intel Xeon).", "r²SCAN+rVV10 relaxation of a slab, 6 runs (56 to 120 atoms): 103 to 1,354 s each on 16 vCPUs (AMD EPYC, Intel Xeon)."]}